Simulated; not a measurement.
{"formula": "C9H7FO4", "space_group": "P-1", "property": "relaxed structure and formation energy", "method": {"name": "r²SCAN+rVV10", "program": "dft", "known_error": "On molecular and organic crystals with hydrogen in our tests, none with a Hubbard U, it put 14 formation energies 0.1 eV per atom below their measured enthalpies, and made volumes 5% too small, on average. Its competing phases and elements may have used any of our builds. Put on one zero, their energies agreed within 0.13 meV per atom in nine of ten, but about one magnetic run in fifty ended in another state."}, "notes": ["The hull is built from a list of measured and predicted phases of these elements, in the same method. Most of those were relaxed by a learned potential and then loosely by DFT, which in a few left the potential's cell as it was.", "The formation energy leaves out zero-point energy, which matters with so much hydrogen.", "The cohesive energy is relative to free atoms, and not to free molecules.", "An organic compound can lie far above the hull and still keep, since its bonds change only over high barriers.", "The groups are judged by their atoms' distances, and leave out bonds to metals.", "A label such as C1 counts that element's sites, in the structure's order.", "The formation energy is relative to graphite, H₂ molecules, O₂ molecules and F₂ molecules.", "Our list of phases has no other structure of this formula, so none was compared.", "In a crystal of molecules, the gap in r²SCAN+rVV10 was typically 35 to 45% narrower than by G₀W₀ in our tests."], "values": {"formation_energy_eV_per_atom": -0.503, "energy_above_hull_meV_per_atom": 225, "cohesive_energy_eV_per_atom": 5.17, "band_gap_eV": 3.33, "gap_is_direct": true, "least_direct_gap_eV": 3.33, "density_g_per_cm3": 1.66, "volume_Å3_per_atom": 9.43, "magnetic_order": "none", "covalent_groups_of_non_metals_per_formula_unit": {"C9H7FO4": 1}, "dimensions_of_bonding": 0, "is_polar": false, "nearest_neighbours_Å": {"H–O": 1.01, "C–H": 1.08, "C–O": 1.21, "C–F": 1.34, "C–C": 1.38}, "neighbours": {"C1, C4 and C6": "1 H at 1.08 Å and 2 C at 1.38 to 1.40 Å (C–C–C 119 to 121°)", "C2 and C8": "3 C at 1.39 to 1.49 Å", "C3": "1 F at 1.34 Å and 2 C at 1.38 and 1.40 Å", "C5 and C9": "2 O at 1.21 to 1.33 Å (123 to 124° apart) and 1 C at 1.48 to 1.49 Å", "C7": "3 H (1 at 1.08 and 2 at 1.09 Å) and 1 O at 1.44 Å", "H1, H2, H3, H4, H5 and H6": "1 C at 1.08 to 1.09 Å", "H7": "1 O at 1.01 Å, facing 1 O at 1.58 Å (O–H···O 176°)", "O1": "1 H at 1.01 Å and 1 C at 1.31 Å", "O2 and O3": "1 C at 1.21 to 1.23 Å", "O4": "2 C at 1.33 and 1.44 Å (115° apart)", "F": "1 C at 1.34 Å"}, "lowest_mixture_of_other_formulas": [{"formula": "C", "share_of_atoms": 0.405}, {"formula": "H2O", "space_group": "R-3", "share_of_atoms": 0.286, "formation_energy_eV_per_atom": -1.067, "structure_is_from": "the Materials Project"}, {"formula": "(H3O)F", "space_group": "Pnma", "share_of_atoms": 0.238, "formation_energy_eV_per_atom": -1.363, "structure_is_from": "the Materials Project"}, {"formula": "CO2", "space_group": "Pa-3", "share_of_atoms": 0.071, "formation_energy_eV_per_atom": -1.384, "structure_is_from": "the Materials Project"}], "energy_above_that_mixture_meV_per_atom": 225}, "measured": ["Measured at 296 K: a = 7.536 Å, b = 7.591 Å, c = 8.523 Å, α = 99.48°, β = 108.75° and γ = 99.24° (Wagner and Groy, Acta Crystallographica E, 2010; COD 2227877). The relaxed volume is 10.7% smaller. In the measured cell, the relaxed fractional coordinates put every atom but H within 0.13 Å of its measured place, and every H within 0.31 Å. A measured place of H is often rough, above all where it was found with X-rays, which hardly see H and put it too near the atom that it is bonded to.", "Measured: volume 10.56 Å³/atom (296 K, diffraction)."], "structure": {"cell": {"a": 7.385, "b": 7.102, "c": 8.171, "alpha": 98.04, "beta": 107.69, "gamma": 98.57}, "sites": [["C", "2i", -0.0056, 0.4435, 0.2785], ["C", "2i", 0.0605, 0.7027, 0.8715], ["C", "2i", 0.0759, 0.2759, 0.0441], ["C", "2i", 0.1778, 0.5603, 0.3427], ["C", "2i", 0.255, 0.8301, 0.9326], ["C", "2i", 0.2605, 0.3897, 0.1064], ["C", "2i", 0.2639, 0.0939, 0.468], ["C", "2i", 0.3116, 0.5325, 0.2568], ["C", "2i", 0.49, 0.3447, 0.682], ["H", "2i", 0.1124, 0.5336, 0.6591], ["H", "2i", 0.152, 0.1807, 0.4455], ["H", "2i", 0.2183, 0.6732, 0.4582], ["H", "2i", 0.2575, 0.0048, 0.3466], ["H", "2i", 0.2485, 0.0063, 0.5642], ["H", "2i", 0.3609, 0.3703, 0.0357], ["H", "2i", 0.4675, 0.9257, 0.8579], ["O", "2i", 0.3371, 0.8324, 0.8107], ["O", "2i", 0.3322, 0.9256, 0.0828], ["O", "2i", 0.3742, 0.3562, 0.7595], ["O", "2i", 0.4531, 0.2199, 0.5323], ["F", "2i", 0.0312, 0.1404, 0.899]], "relaxed_in": "r²SCAN+rVV10", "before_relaxation": {"source": "a measured one from the Crystallography Open Database", "space_group": "P-1", "cell": {"a": 7.536, "b": 7.591, "c": 8.523, "alpha": 99.48, "beta": 108.75, "gamma": 99.24}, "sites": [["C", "2i", 0.0024, 0.433, 0.2752], ["C", "2i", 0.0568, 0.707, 0.8734], ["C", "2i", 0.0752, 0.2788, 0.0438], ["C", "2i", 0.1834, 0.5493, 0.3375], ["C", "2i", 0.2527, 0.8333, 0.9321], ["C", "2i", 0.2557, 0.3917, 0.1033], ["C", "2i", 0.264, 0.0972, 0.4784], ["C", "2i", 0.3129, 0.528, 0.2522], ["C", "2i", 0.4888, 0.3498, 0.6877], ["H", "2i", 0.0819, 0.5523, 0.6669], ["H", "2i", 0.1641, 0.1639, 0.4538], ["H", "2i", 0.2193, 0.6416, 0.4358], ["H", "2i", 0.2518, 0.0131, 0.3762], ["H", "2i", 0.2526, 0.0303, 0.5623], ["H", "2i", 0.3393, 0.3773, 0.0447], ["H", "2i", 0.4326, 0.9171, 0.8603], ["O", "2i", 0.3296, 0.8413, 0.8192], ["O", "2i", 0.3299, 0.9232, 0.0841], ["O", "2i", 0.377, 0.3633, 0.7593], ["O", "2i", 0.4515, 0.2256, 0.5437], ["F", "2i", 0.0261, 0.1458, 0.8986]]}}, "notes_on_the_results": {"notes": ["DFT reaches this structure both by itself and after a learned potential has taken the relaxation's first steps. No distortion of lower symmetry was looked for, except any that an order of spins or orbitals brings, so the crystal may be unstable against one.", "Its volume ends 11% smaller and its cell's b ends 6% shorter than in the measured structure from which it began. The calculation leaves out thermal and zero-point expansion.", "The strongest bonds, judged by their lengths, form separate C₉H₇O₄F groups, and the shortest contact between those is H–O at 1.58 Å. Between atoms other than H it is O–O at 2.59 Å.", "No moments survive from a start with parallel spins.", "The band gap is direct, at the zone-boundary point k = (0.5, −0.5, 0). Here k is in the reciprocal axes of the conventional cell."]}, "run_times": {"relaxation_and_ground_state": ["The learned potential PET-MAD, first guess at the structure, which DFT may not use (42 atoms): 24 s on 4 vCPUs (Intel Xeon).", "r²SCAN+rVV10 single point, 2 runs (42 atoms, 3×3×3 k-mesh, spin-polarised): 10 s each on 16 vCPUs (AMD EPYC).", "r²SCAN+rVV10 relaxation, 5 runs (42 atoms): from 11 s (36 k-points, 2 steps) to 31 s (3×3×3 k-mesh, 18 steps) on 16 vCPUs (AMD EPYC), summing to 90 s.", "r²SCAN+rVV10 single point with band energies, 3 runs (42 atoms, 36 k-points): from 7 s (bands at 45 k-points) to 17 s (bands at 117 k-points) on 16 vCPUs (AMD EPYC), summing to 34 s.", "Together these used 40 vCPU-minutes."]}}